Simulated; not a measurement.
{"formula": "YPtGa4", "space_group": "P-1", "property": "orbital make-up of the electronic states", "method": {"name": "r²SCAN, with Löwdin's projections of the states", "program": "our DFT code", "known_error": "In our tests on 61 crystals, our DFT code and VASP agreed within 0.05 eV on a centre and 1 point on a share nine times in ten, but another choice of orbitals often changes a share by 10 to 60% of itself, and typically moves a centre by 0.1 eV, or by 0.3 for an early metal's d and 0.7 for a metal's p."}, "notes": ["Our DFT code projects the states on free atoms' orbitals, made orthogonal by Löwdin's method, and our own script averages over energy, so counts and shares are approximate.", "A shell's centre is the mean energy of the middle 80% of its filled states, over all its element's atoms, and its marks are the means around their 10% and 90% points. Its count includes its share of the bonds, so a formally empty shell has one too.", "Energies are from the Fermi level, and states are counted down to −12 eV, or −17 for Y 4d, Ga 4s and Ga 4p. A shell may have gaps between its marks, so its centre is a mean and needn't be a level. Weight in a distant band can pull a mark far out, and the centre too.", "Densities of states are of both spins, and are converged to about 5%, except beside narrow peaks and in dips. Those at the Fermi level are averaged over about 0.1 eV, so beside a steep edge they take in its tail.", "The rest of the states lies in shells that aren't named, such as most elements' outer s, or in no orbital, as between the atoms. Most metals' empty p shells aren't projected on, so their neighbours' counts and shares take in part of that weight.", "The d shell of Y is wide enough to take in part of the neighbours' states, so its weight in the filled states and at the Fermi level can be too high.", "These states are calculated without spin–orbit coupling, which would split Pt 5d."], "caution": "The crystal's structure or ground state is in some doubt; see the notes after the results.", "values": {"filled_shells": {"Y 4d": {"electrons_per_atom": 2.2, "centre_eV": -2.83, "lower_mark_eV": -7.4, "upper_mark_eV": -0.5}, "Pt 5d": {"electrons_per_atom": 8.9, "centre_eV": -4.01, "lower_mark_eV": -5.9, "upper_mark_eV": -2.2}, "Ga 4s": {"electrons_per_atom": 1.1, "centre_eV": -6.87, "lower_mark_eV": -10.0, "upper_mark_eV": -2.2}, "Ga 4p": {"electrons_per_atom": 2.1, "centre_eV": -3.74, "lower_mark_eV": -8.4, "upper_mark_eV": -0.8}}, "states_at_the_fermi_level_per_eV_per_atom": 0.26, "mean_states_per_eV_per_atom_in_ranges_from_the_fermi_level": {"−1.5 to 0 eV": 0.39, "−0.3 to 0 eV": 0.25, "0 to 0.3 eV": 0.31, "0 to 1.5 eV": 0.35}, "shares_at_the_fermi_level_percent": {"Ga 4p": 44, "Y 4d": 28, "Pt 5d": 12, "Ga 4s": 11, "the rest": 5}, "states_at_the_fermi_level_per_eV_per_atom_of_its_element": {"Y 4d": 0.44, "Pt 5d": 0.19, "Ga 4s": 0.041, "Ga 4p": 0.17}}, "structure": {"cell": {"a": 4.278, "b": 6.732, "c": 7.668, "alpha": 93.65, "beta": 94.57, "gamma": 93.48}, "sites": [["Y", "2i", 0.0169, 0.3299, 0.6827], ["Pt", "1a", 0, 0, 0], ["Pt", "1f", 0.5, 0, 0.5], ["Ga", "2i", 0.0334, 0.8596, 0.6824], ["Ga", "2i", 0.2555, 0.3829, 0.0584], ["Ga", "2i", 0.4793, 0.3566, 0.3852], ["Ga", "2i", 0.4936, 0.8965, 0.1496]], "relaxed_in": "r²SCAN", "starting_structure": "a calculated one from the Alexandria database"}, "ground_state": {"method": "r²SCAN", "program": "our DFT code", "energy_above_hull_meV_per_atom": 95, "magnetic_order": "none"}, "notes_on_the_results": {"notes": ["Within 1.5 eV of the Fermi level the density of states, per eV and atom and averaged over about 0.1 eV, is highest (0.51) at the lower end of that range. Within 1.5 eV of the Fermi level it is lowest (0.25) at −0.15 eV.", "The remaining notes are on the crystal's structure and ground state.", "Another structure of this formula, one built by analogy with a form of YNiGa₄, in space group Cmcm, lies 79 meV per atom below the crystal."]}, "run_times": {"this_property": ["Our DFT code, r²SCAN single point with density of states (12 atoms, 240 k-points, 1,440-point k-mesh for the density of states): 2.5 min on 16 vCPUs (Intel Xeon)."]}}